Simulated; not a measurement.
{"formula": "AgAl2O(BO3)2", "space_group": "C2", "property": "phonon spectrum", "method": {"name": "harmonic phonons by finite displacements in r²SCAN", "program": "Our DFT code for the forces and phonopy 4.13 for the interpolation, with our own scripts for the force constants and sums", "known_error": "In our tests of r²SCAN, 11 of 136 crystals with a measured structure had an imaginary mode, and in 7 crystals whose lowest mode was at 20i to 73i cm⁻¹, VASP's lay within 9 cm⁻¹ of it."}, "notes": ["The force constants are from frozen waves at 6 distinct wavevectors, on a superlattice that is at least 9 Å across.", "The LO–TO splitting is from Born charges and ε∞ found by perturbation theory in our DFT code with PBEsol+U, on the crystal as relaxed in PBEsol+U, with a U of 5 eV on Ag, so the longitudinal modes and the highest frequency are less sure than the rest.", "The optical frequencies at Γ are without the shift of the longitudinal modes.", "The zone's boundary is listed only where a wave doubles the cell.", "The dispersion's lines are in the reciprocal axes of the conventional cell, and run from Γ up to the wave that doubles the primitive cell. A point with * is interpolated, which is least sure for the lowest branches, and can make a real mode imaginary. At ζ = 0 the longitudinal modes have their shift for that direction. On a superlattice under 10 Å across, a low mode with * can be off by half or more, as one was in our test of HfVGe.", "A negative frequency is an imaginary one.", "Wavevectors q are in the reciprocal axes of the conventional cell.", "The remaining notes are on the crystal's structure and ground state.", "r²SCAN can choose the wrong magnetic order, or give one to a crystal that really has none."], "caution": "Some of these results are doubtful; see the notes after them.", "structure": {"cell": {"a": 8.294, "b": 4.771, "c": 8.281, "beta": 110.64}, "sites": [["Ag", "2a", 0, 0, 0], ["Al", "4c", 0.0872, 0.4629, 0.7163], ["B", "4c", 0.2166, 0.4628, 0.1941], ["O", "2b", 0, 0.4533, 0.5], ["O", "4c", 0.0621, 0.3411, 0.1863], ["O", "4c", 0.1502, 0.7986, 0.806], ["O", "4c", 0.2261, 0.7488, 0.1949]], "relaxed_in": "r²SCAN", "starting_structure": "a calculated one from the Open Quantum Materials Database"}, "values": {"has_imaginary_modes": true, "most_imaginary_frequency_cm-1": -125, "most_imaginary_at": "q = (0, 0, 1/2)", "highest_frequency_cm-1": 1395, "optical_frequencies_at_gamma_cm-1": [-125, 66, 72, 98, 143, 186, 198, 242, 249, 263, 279, 298, 304, 421, 465, 480, 491, 510, 517, 621, 700, 715, 718, 726, 730, 744, 1003, 1005, 1084, 1230, 1230, 1317, 1324], "highest_longitudinal_frequency_at_gamma_cm-1": 1370, "frequencies_at_zone_boundary_cm-1": {"q = (0, 0, 1/2)": [-125, 27, 30, 59, 86, 128, 134, 145, 162, 183, 228, 232, 244, 291, 294, 326, 413, 475, 478, 499, 511, 517, 632, 706, 713, 726, 727, 735, 738, 1001, 1007, 1140, 1230, 1231, 1319, 1324], "q = (1/2, 1/2, 1/2)": [-81, 61, 107, 116, 129, 148, 155, 170, 210, 223, 240, 268, 286, 309, 317, 350, 392, 426, 450, 456, 503, 532, 597, 704, 712, 713, 724, 737, 755, 1005, 1010, 1075, 1228, 1285, 1356, 1395], "q = (1/2, 1/2, 0)": [-80, 71, 88, 118, 129, 142, 157, 163, 203, 222, 254, 258, 303, 306, 326, 345, 388, 422, 453, 454, 510, 525, 595, 705, 712, 716, 723, 736, 755, 1005, 1010, 1075, 1229, 1288, 1356, 1393], "q = (1, 0, 0)": [-59, 56, 112, 119, 128, 153, 158, 164, 214, 218, 223, 259, 299, 303, 323, 367, 374, 413, 468, 472, 510, 513, 616, 693, 710, 710, 736, 739, 749, 1002, 1006, 1077, 1268, 1271, 1342, 1385], "q = (1, 0, 1/2)": [-48, 85, 88, 106, 124, 144, 160, 179, 195, 234, 249, 265, 291, 300, 333, 359, 359, 418, 458, 488, 491, 532, 600, 703, 710, 724, 726, 739, 745, 1004, 1006, 1076, 1267, 1271, 1344, 1380]}, "dispersion_cm-1": {"(ζ, 0, 0)": {"ζ = 0": [-61, 0, 0, 0, 72, 72, 98, 143, 186, 198, 242, 250, 263, 282, 300, 304, 421, 468, 480, 509, 517, 524, 621, 705, 718, 721, 730, 738, 744, 1003, 1005, 1094, 1230, 1241, 1324, 1368], "ζ = 1/2*": [-57, 51, 81, 93, 107, 138, 149, 172, 192, 207, 226, 243, 260, 295, 301, 324, 409, 446, 481, 490, 508, 531, 611, 706, 711, 714, 732, 739, 749, 1001, 1004, 1092, 1251, 1256, 1332, 1376], "ζ = 1": [-59, 56, 112, 119, 128, 153, 158, 164, 214, 218, 223, 259, 299, 303, 323, 367, 374, 413, 468, 472, 510, 513, 616, 693, 710, 710, 736, 739, 749, 1002, 1006, 1077, 1268, 1271, 1342, 1385]}, "(0, ζ, 0)": {"ζ = 0": [-125, 0, 0, 0, 66, 72, 99, 143, 193, 197, 242, 249, 268, 279, 298, 308, 421, 465, 480, 491, 510, 532, 621, 700, 715, 724, 726, 737, 749, 1003, 1007, 1084, 1230, 1258, 1317, 1357], "ζ = 1/2*": [-82, 69, 90, 109, 142, 143, 178, 182, 197, 207, 259, 260, 284, 294, 320, 343, 381, 423, 462, 462, 519, 531, 584, 701, 707, 712, 728, 739, 756, 1006, 1010, 1068, 1230, 1286, 1370, 1380], "ζ = 1": [-59, 56, 112, 119, 128, 153, 158, 164, 214, 218, 223, 259, 299, 303, 323, 367, 374, 413, 468, 472, 510, 513, 616, 693, 710, 710, 736, 739, 749, 1002, 1006, 1077, 1268, 1271, 1342, 1385]}, "(0, 0, ζ)": {"ζ = 0": [-125, 0, 0, 0, 67, 72, 98, 143, 186, 200, 242, 249, 263, 279, 301, 304, 421, 471, 480, 496, 511, 517, 621, 701, 718, 720, 727, 730, 744, 1003, 1005, 1120, 1230, 1231, 1318, 1324], "ζ = 1/4*": [-125, 20, 23, 59, 77, 91, 101, 150, 185, 191, 231, 235, 263, 282, 293, 319, 417, 473, 479, 497, 511, 517, 626, 704, 715, 723, 727, 731, 742, 1001, 1006, 1130, 1230, 1231, 1318, 1324], "ζ = 1/2": [-125, 27, 30, 59, 86, 128, 134, 145, 162, 183, 228, 232, 244, 291, 294, 326, 413, 475, 478, 499, 511, 517, 632, 706, 713, 726, 727, 735, 738, 1001, 1007, 1140, 1230, 1231, 1319, 1324]}}, "density_of_states": {"bin_width_cm-1": 100, "percent_of_modes": [6, 16, 13, 9, 9, 7, 2, 16, 0, 0, 8, 0, 6, 6], "percent_imaginary": 2.8}, "mean_frequency_cm-1": null, "zero_point_energy_meV_per_atom": null, "vibrational_entropy_J_per_K_mol_atoms": null, "isochoric_heat_capacity_J_per_K_mol_atoms": null}, "ground_state": {"method": "r²SCAN", "program": "our DFT code", "energy_above_hull_meV_per_atom": 108, "magnetic_order": "ferromagnetic", "kind_of_order_is_decided_in_this_method": false}, "notes_on_the_results": {"notes": ["There are imaginary modes at 6 of the 6 wavevectors that were calculated. The lowest calculated mode is 125i cm⁻¹ at q = (0, 0, 1/2). It has 57% of its kinetic energy on Ag and 33% on O, and moves the atoms mostly along a. Ag moves furthest. So the crystal would distort at 0 K, unless zero-point motion prevents it. Heat can make such a structure stable, which harmonic phonons can't show.", "The sums over the modes don't count as values, since they need every mode to be real. With every imaginary mode, which is 2.8% of all, taken as a real one of the same size, the sums over the zone give a mean frequency of 531 cm⁻¹, a zero-point energy of 98.8 meV per atom, and at 298 K an entropy of 16.3 and a heat capacity of 15.5 J/(K·mol of atoms). The lowest gap in the spectrum runs from 535 to 574 cm⁻¹.", "The forces are those of its calculated ferromagnetic order at 0 K.", "The remaining notes are on the crystal's structure and ground state.", "The crystal's relaxation began in space group R32 with 12 atoms in the primitive cell, and didn't keep that symmetry.", "The magnetic order is undecided, since the lowest states are too close to rank with confidence.", "Without a U, the gap in r²SCAN of a compound with moments on an open d shell can be several times too narrow."]}, "run_times": {"this_property": ["Our DFT code, r²SCAN single point, 166 runs (spin-polarised): from 14 s (12 atoms, 480 k-points) to 3.1 min (24 atoms, 240 k-points) on 16 vCPUs, summing to 2.5 h.", "Our DFT code, PBEsol+U single point, 6 runs (12 atoms, spin-polarised): from 9 s (32 k-points, light settings) to 55 s (256 k-points) on 4 vCPUs (Intel Xeon), summing to 2.3 min.", "Our DFT code, PBEsol+U search for the lowest filling of the orbitals, 2 runs (12 atoms, 18 k-points, spin-polarised, light settings): 6 to 8 s each on 4 vCPUs (Intel Xeon).", "Our DFT code, PBEsol+U relaxation (12 atoms, 108 k-points, spin-polarised, 8 steps): 15 s on 16 vCPUs (Intel Xeon).", "Our DFT code, PBEsol+U single point with band energies, 3 runs (12 atoms, 240 k-points, spin-polarised): from 11 s (bands at 14 k-points) to 23 s (bands at 233 k-points) on 16 vCPUs, summing to 48 s.", "Our DFT code, PBEsol+U DFPT permittivity and Born charges with their ground state (12 atoms, 240 k-points, further k-points of its own for the field's response, spin-polarised): 44 s on 16 vCPUs (AMD EPYC).", "phonopy, phonon spectrum and thermal properties from given force constants (12 atoms): 5 s on 4 vCPUs (AMD EPYC).", "phonopy, phonon density of states from given force constants (12 atoms): 3 s on 4 vCPUs (AMD EPYC).", "phonopy, phonon dispersion from given force constants (12 atoms): 1 s on 4 vCPUs (AMD EPYC).", "Together these used 40 vCPU-hours."]}}